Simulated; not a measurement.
{"formula": "Ca3BiN", "space_group": "Pm-3m", "property": "point defect", "of": {"defect": "C on Bi's site"}, "method": {"name": "HSE06 supercell at one k-point, with the atoms held where r²SCAN left them after a search in PBEsol, and corrected for its size", "program": "VASP 6.6.1, with our DFT code for the band gap and the permittivities, our DFT code for the step to the valence-band top, and pydefect 0.10.1 for the correction", "known_error": "Only two deep acceptors' levels were checked, which were 0.06 and 0.13 eV deeper than measured. Any check of this hybrid's levels against measurement, here or in the notes, used r²SCAN's step from the supercell's highest filled level to the valence-band top. None was repeated with the hybrid's own step, which is used here. That step is calculated in our DFT code, and is taken to be the same in VASP."}, "notes": ["Charges from +1 to −1 were calculated, in a supercell of 50 atoms whose images lie 10.9 Å apart. There, at one mean-value k-point, away from Γ, VASP relaxed ten defect structures with PBEsol, and then, with r²SCAN, the best at each charge that the defect held. A relaxation stops, often at its first step in the second functional, once it is predicted to gain under 4 meV more in the first or 8 meV in the second, and that gain is counted. One that runs out of steps may have up to 50 meV left. The size correction (after Kumagai and Oba) uses a static permittivity of 24.", "Each charge's spin was chosen at a k-point that splits degenerate levels, and in PBEsol unless another came close there, so a higher one may be the true one. Only the nearest neighbours are listed, so longer bonds may be left out.", "The remaining notes are on the crystal's structure and ground state.", "The ground state's two gaps alone don't show whether spin–orbit coupling has inverted the bands.", "Without spin–orbit coupling, the gap in r²SCAN of a compound of Pb, Bi or Po can be far wider than the real one, as it is in PbTe and Bi₂Te₃.", "With spin–orbit coupling a gap in r²SCAN is usually too narrow, unless the bands are inverted, so it needn't be nearer the real one than the gap without."], "caution": "Some of these results are doubtful; see the notes after them.", "values": {"host_band_gap_eV": 1.05, "stable_charges": [1, 0, -1], "transition_levels": [{"charges": "+1/0", "above_valence_band_eV": 0.01, "below_conduction_band_eV": 1.04}, {"charges": "0/-1", "above_valence_band_eV": 0.3, "below_conduction_band_eV": 0.75}]}, "structure": {"cell": {"a": 4.885}, "sites": [["Ca", "3c", 0, 0.5, 0.5], ["Bi", "1a", 0, 0, 0], ["N", "1b", 0.5, 0.5, 0.5]], "relaxed_in": "r²SCAN", "starting_structure": "a measured one from the Crystallography Open Database"}, "ground_state": {"method": "r²SCAN", "program": "our DFT code", "energy_above_hull_meV_per_atom": 0, "magnetic_order": "none"}, "notes_on_the_results": {"notes": ["VASP then ran HSE06 on four of the defect's structures and on the perfect cell, with the atoms held. Those are the states that were stable in r²SCAN or might become so, and the hybrid hasn't tested any other charge. The valence-band top is the perfect cell's highest level, moved by HSE06's own step from its k-point to the true top, and the gap of 1.1 eV is HSE06's by our DFT code. These values leave out spin–orbit coupling, which narrows the ground state's gap by 0.34 eV. The step from the perfect cell's highest filled level to the valence-band top is 0.53 eV, by two HSE06 runs in our DFT code on r²SCAN's structures: the perfect supercell at its one k-point, and the crystal's own cell on a k-mesh. Having only one k-point shifts that level, usually downwards through the exact exchange, and counting the step from it cancels that error.", "As the Fermi level rises through the gap, the defect's charge goes from +1 to 0, then −1. (+1/0) lies 0.01 eV above the valence-band top and 1.04 eV below the conduction-band bottom. (0/−1) lies 0.30 eV above the valence-band top and 0.75 eV below the conduction-band bottom.", "Counting from the valence-band top, the study from r²SCAN's energies, in the same gap, has (0/−1) at 0.30 eV.", "At a charge of −1, it has 8 Ca at 2.65 to 3.54 Å, where Bi had 12 Ca at 3.45 Å (of which 4 Ca are now 4.08 to 4.18 Å away), and lies 0.9 Å off the site. At a charge of 0, with one unpaired electron and 73% of the atoms' spin on one C, it has 8 Ca at 2.70 to 3.62 Å, where Bi had 12 Ca at 3.45 Å (of which 4 Ca are now 4.04 to 4.18 Å away), and lies 0.8 Å off the site. At a charge of +1, with two unpaired electrons and 72% of the atoms' spin on one C, it has 8 Ca at 2.77 to 3.63 Å, where Bi had 12 Ca at 3.45 Å (of which 4 Ca are now 4.20 to 4.28 Å away), and lies 0.9 Å off the site.", "The level (+1/0) lies so near the valence-band top that the charge +1 may not be stable."]}, "run_times": {"this_property": ["Our DFT code, HSE06 single point (5 atoms, 128 k-points): 8 s on 16 vCPUs (AMD EPYC).", "Our DFT code, r²SCAN single point with band energies (5 atoms, 256 k-points, bands at 4 k-points): 8 s on 4 vCPUs (Intel Xeon).", "Our DFT code, r²SCAN DFPT Γ-point phonons, permittivity and Born charges with their ground state (5 atoms, 500 k-points, 2,916-point k-mesh for the density and further k-points of its own for the field's response): 59 s on 4 vCPUs (AMD EPYC 9R45).", "pydefect, finite-size charge corrections, 16 runs: 2 to 3 s each on 4 vCPUs, summing to 33 s.", "Our DFT code, HSE06 single point of the perfect supercell for the step to the valence-band top (50 atoms, 1 k-point): 37 s on 16 vCPUs (Intel Xeon).", "Our DFT code, HSE06 single point with band edges for the step to the valence-band top (5 atoms, 125 k-points): 11 s on 16 vCPUs (Intel Xeon).", "Its runs, timed or not, include those on the perfect crystal, and the semilocal search for the defect's structures."]}}